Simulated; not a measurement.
{"formula": "LaOBr", "space_group": "P4/nmm", "property": "the gap in a hybrid whose exact exchange follows the crystal's screening at every distance", "method": {"name": "a range-separated dielectric-dependent hybrid, starting from the crystal as relaxed in r²SCAN", "program": "dft", "run_in": "DD-RSH-CAM with spin–orbit coupling", "in_general": "DD-RSH-CAM (Chen et al., 2018, Phys. Rev. Materials 2, 073803) has full exact exchange at short range, and at long range a share 1/ε∞, by r²SCAN. Elements beyond Ni bring spin–orbit coupling, except beside some lanthanides. Zero-point motion is omitted. On 37 semiconductors without O or Cu, at measured cells, its mean error was 0.16 eV, and plain HSE06's 0.22. Many oxides' gaps are 0.5 to 1 eV too wide. The DFT code gives the permittivity, the screening and the levels. Our own scripts fit the range, and find the band edges, taking levels between the k-mesh's points from a like hybrid of shorter range."}, "notes": ["The DFT code calculated the crystal as relaxed in r²SCAN, with no atom moved, and made its orbitals self-consistent in the dielectric-dependent hybrid DD-RSH-CAM. Here its share of exact exchange falls from 100% at short range to 23.3% at long range, and the rest is PBE's. The share is half way down when two electrons are 0.36 Å apart."], "values": {"band_gap_by_DD-RSH-CAM_in_eV": 6.24, "excess_of_the_least_direct_gap_over_the_band_gap_by_DD-RSH-CAM_in_eV": 0, "electronic_permittivity_by_r²SCAN": 4.3, "inverse_range_of_the_screening_in_Å⁻¹": 1.33}, "structure": {"origin_choice": 2, "cell": {"a": 4.142, "c": 7.647}, "sites": [["La", "2c", 0.25, 0.25, 0.1572], ["O", "2a", 0.75, 0.25, 0], ["Br", "2c", 0.25, 0.25, 0.6427]], "relaxed_in": "r²SCAN", "starting_structure": "a measured one from the Crystallography Open Database"}, "notes_on_the_results": {"notes": ["The share at long range is the inverse of the electronic permittivity, which by perturbation theory in r²SCAN is 4.30, the mean of the principal values 4.09, 4.40 and 4.40.", "The inverse range, μ = 1.33 Å⁻¹, is fitted to the screening, as calculated at 526 wavevectors in the random-phase approximation on r²SCAN's bands.", "Band gap in DD-RSH-CAM, with spin–orbit coupling: 6.24 eV, direct, at Γ. Without the coupling the band gap is 6.42 eV."]}, "run_times": {"this_calculation": ["r²SCAN DFPT permittivity and Born charges with their ground state (6 atoms, 64 k-points, further k-points of its own for the field's response): 14 s on 4 vCPUs (Intel Xeon).", "RPA@r²SCAN dielectric matrix at one q-point with its ground state (6 atoms, 4 k-points, 1,178 empty bands, 150 eV screening cutoff): 9 s on 16 vCPUs (AMD EPYC).", "DD-RSH-CAM single point (6 atoms, 75 k-points): 18 s on 16 vCPUs (AMD EPYC).", "DD-RSH-CAM's screened stand-in single point with band energies (6 atoms, 75 k-points, bands at 2 k-points): 25 s on 16 vCPUs (AMD EPYC).", "r²SCAN+SOC single point with band energies (6 atoms, 75 k-points, with a search for the band edges over many further k-points): 12 s on 16 vCPUs (Intel Xeon).", "DD-RSH-CAM+SOC single point (6 atoms, 75 k-points): 45 s on 16 vCPUs (AMD EPYC).", "Together these used 30 vCPU-minutes."]}}